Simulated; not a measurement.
{"formula": "La2MgTiO6", "space_group": "R-3", "property": "dielectric response", "method": {"name": "r²SCAN perturbation theory, at 0 K", "program": "dft", "known_error": "In our tests against measurements, in r²SCAN, electronic permittivities under 5, in transition metals' compounds, were typically 10% off (4 crystals), and static ones over 40 were from 6 to 130% too high, the largest worst (8, mostly measured at room temperature)."}, "notes": ["The indices and the reflectance, at normal incidence, hold well below the gap and above the vibrations, and the polarisability is by Clausius and Mossotti's relation. A single permittivity is a mean over directions, and the single index and the reflectance follow from the mean electronic permittivity. The principal indices are listed lowest first, and the birefringence is their spread.", "Tensors have x along a and y in the plane of a and b, and a Born tensor is that of the atom at its site's listed position, with a row for each direction of the field.", "The listed frequencies are harmonic, at Γ and transverse, with each degenerate set given once, and a negative one is imaginary. Stability away from Γ wasn't calculated.", "The remaining notes are on the crystal's structure and ground state.", "In a wide-gap oxide of Ti, V, Nb, Ta, Mo or W, the gap in r²SCAN is typically 0 to 15% below the measured edge of absorption, by our tests."], "caution": "Some of these results are doubtful; see the notes after them.", "structure": {"cell": {"a": 5.591, "c": 13.459}, "sites": [["La", "6c", 0, 0, 0.2499], ["Mg", "3a", 0, 0, 0], ["Ti", "3b", 0, 0, 0.5], ["O", "18f", 0.0101, 0.4348, 0.2487]], "relaxed_in": "r²SCAN", "starting_structure": "a calculated one from the Open Quantum Materials Database"}, "values": {"static_permittivity": 45.0, "electronic_permittivity": 4.85, "ionic_permittivity": 40.1, "refractive_index": 2.2, "principal_refractive_indices": [2.16, 2.223, 2.223], "birefringence": 0.064, "reflectance_below_the_gap": 0.141, "electronic_polarisability_Å3_per_formula_unit": 16.3, "static_permittivity_tensor": [[30.6, 0, 0], [0, 30.6, 0], [0, 0, 73.6]], "electronic_permittivity_tensor": [[4.94, 0, 0], [0, 4.94, 0], [0, 0, 4.66]], "born_charges_e": [{"site": "La", "mean": 4.28, "tensor": [[4.48, 0.25, 0], [-0.25, 4.48, 0], [0, 0, 3.87]]}, {"site": "Mg", "mean": 2.42, "tensor": [[2.45, -0.08, 0], [0.08, 2.45, 0], [0, 0, 2.36]]}, {"site": "Ti", "mean": 5.11, "tensor": [[5.22, -0.59, 0], [0.59, 5.22, 0], [0, 0, 4.9]]}, {"site": "O", "mean": -2.68, "tensor": [[-2.47, -0.24, 0.28], [-0.29, -3.07, 0.41], [0.24, 0.47, -2.5]]}], "infrared_active_frequencies_cm-1": [91, 156, 242, 316, 344, 394, 402, 412, 530, 573], "permittivity_that_each_adds": [20.8, 9.45, 1.89, 1.76, 5.31, 0.03, 0.1, 0.02, 0.36, 0.37], "other_optical_frequencies_cm-1": [-28, 104, 170, 302, 396, 445, 502, 729], "highest_polar_longitudinal_frequency_cm-1": 697}, "measured": ["Measured on La2MgTiO6 (P21/c): highest zone-centre phonon 722.2 cm⁻¹ (powder, Raman).", "Measured on La(Mg0.5Ti0.5)O3 (alloy, P21/c): static permittivity 27 (ceramic, at microwave frequency, sol-gel derived).", "Measured on La2MgTiO6 (P21/c): static permittivity 27.6 (powder, microwave resonator).", "Measured on La2MgTiO6 (complex perovskite, P21/c): static permittivity 27.6 (at microwave frequency)."], "ground_state": {"method": "r²SCAN", "program": "dft", "energy_above_hull_meV_per_atom": 6, "magnetic_order": "none"}, "notes_on_the_results": {"notes": ["Of the 40.1 that the ions add to the mean permittivity, 20.8 comes from the vibration at 91 cm⁻¹ (kinetic energy 58% O and 34% La), 9.45 from that at 156 cm⁻¹ (62% O and 26% La) and 5.31 from that at 344 cm⁻¹ (46% O, 31% Ti and 22% Mg).", "The lowest optical vibration's kinetic energy is 80% O and 20% La, and the highest one's 100% O.", "The lowest frequency is too near zero to tell whether the crystal would distort, since for such a vibration a real one under 29 cm⁻¹ can't be told from an imaginary one.", "The structure's symmetry forbids piezoelectricity.", "The remaining notes are on the crystal's structure and ground state.", "The crystal lies 6 meV per atom above another structure of this formula, a measured one (COD 1521493) in space group P2_1/c."]}, "run_times": {"this_property": ["r²SCAN DFPT Γ-point phonons, permittivity and Born charges with their ground state (10 atoms, 4×4×4 k-mesh, further k-points of its own for the field's response): 43 s on 16 vCPUs (Intel Xeon).", "r²SCAN DFPT Γ-point phonons with their ground state (10 atoms, 7×7×7 k-mesh): 52 s on 16 vCPUs (Intel Xeon).", "Together these used 25 vCPU-minutes."]}}